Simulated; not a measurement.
{"material": "amorphous Si₂₈Se₇₂", "family": "infrared chalcogenide glasses", "design": {"base": "Se", "second": "Si", "second_percent": 28, "third": null, "third_percent": 0, "fourth": null, "fourth_percent": 0}, "nominal_atomic_percent": {"Se": 72.0, "Si": 28.0}, "method": "One cell of this glass, which learned potentials quenched from the melt and DFT then relaxed. One cell's values scatter about the glass's. The melts were cooled under a load, which was chosen to bring six trial glasses near their measured densities. So fast a quench leaves more disorder than a real glass has, and the composition may really crystallise or unmix. VASP then calculated the cells in r²SCAN+rVV10 at one k-point, without spin. A cell counts as relaxed if no force is over 0.15 eV/Å. A learned potential proposes how the ions follow a strain or a field, and directions in which it slides are pinned. That can leave one cell's modulus a fifth too high. The moduli are Voigt's averages, an upper bound. Neighbours are counted within 0.4 Å of the sum of their covalent radii but not across four-membered rings, and their means are over the atoms. The mean bond length averages each kind of bond's median. The formation energy is from the elements' crystals and molecules, whose runs had their own cutoff and k-meshes, with no correction. The electrons' responses are plain r²SCAN's. The spectrum is of independent electrons on a finer mesh, with the empty bands raised by HSE06's shift. Tauc's line is fitted where α is 100,000 to 400,000 per cm. The index is at 1550 nm, from that spectrum alone. The index leaves out the defects' absorption, below the Tauc gap or under 0.25 eV in r²SCAN. A nearly gapless cell's index can be a fifth from the others'.", "check_against_measurements": {"summary": "Against measurements on chalcogenide films and glasses, this method's mean error, and its root-mean-square error in a change, were: density 3% low and 4% (32 cases, and 1 with no value); Young's modulus 14% low and 20% (32 cases); index 7% high and 11% (18 cases); dielectric constant κ 4% high and 24% (8 cases, and 2 with no value); Tauc gap 22% low and 29% (27 cases). Over amorphous materials of all sorts, they were 1% high and 2% for 50 bond lengths, and 1% high and 13% for 53 coordination numbers. Between like materials the Tauc gap did no better than predicting no change. There were too few cases to judge dielectric constant κ. No formation energy or thermal conductivity was compared.", "properties": {"density": {"bar": "met", "least_change_taken_as_resolved": "10%"}, "Young's modulus": {"bar": "missed, with an error in a change of 20%, against a bar of 13% and 44% for predicting no change", "least_change_taken_as_resolved": "22%"}, "refractive index": {"bar": "missed, with an error in a change of 11%, against a bar of 3.5% and 22% for predicting no change", "least_change_taken_as_resolved": "13%"}, "mean bond length": {"bar": "missed, with an error in a change of 2.7% among films, against a bar of 2% and 22% for predicting no change", "least_change_taken_as_resolved": "4%"}, "mean coordination number": {"bar": "missed, with an error in a change of 13% (15% among films), against a bar of 10% and 69% for predicting no change", "least_change_taken_as_resolved": "17%"}}, "failed": {"Tauc gap, between like materials": "an error in a change of 29%, against a bar of 9% and 24% for predicting no change"}}, "atoms_in_the_cell": {"Se": 72, "Si": 28}, "density_g_per_cm3": 3.505, "youngs_modulus_gpa": 13.713, "mean_coordination": 2.56, "mean_bond_length_angstrom": 2.299, "formation_energy_ev_per_atom": -0.337, "static_dielectric_constant": 6.048, "refractive_index": 2.163, "tauc_gap_ev": 2.299, "bulk_modulus_gpa": 10.758, "shear_modulus_gpa": 5.325, "electronic_dielectric_constant": 4.807, "hse06_gap_between_levels_at_gamma_ev": 2.322, "failures": [], "structure_from_the_learned_potential": {"cubic_cell_side_angstrom": 14.585, "positions_angstrom": {"Se": [[8.27, 4.473, 12.393], [6.563, 0.076, 8.173], [2.854, 12.299, 11.387], [11.613, 6.438, 8.671], [5.753, 7.927, 2.917], [12.543, 4.36, 5.578], [5.324, 3.276, 13.873], [11.217, 8.43, 1.212], [2.477, 8.258, 4.976], [8.849, 14.269, 3.604], [0.586, 0.767, 12.141], [14.196, 11.374, 10.567], [10.873, 12.844, 0.096], [11.209, 9.687, 11.922], [5.675, 9.466, 6.487], [6.189, 10.195, 0.02], [5.414, 1.058, 2.469], [1.404, 14.229, 8.638], [13.613, 8.776, 8.018], [13.385, 6.146, 2.633], [3.771, 1.553, 10.873], [1.086, 13.073, 0.439], [10.704, 10.534, 9.731], [8.966, 11.713, 6.294], [9.19, 10.039, 12.938], [11.849, 1.384, 8.009], [6.379, 11.635, 3.267], [4.223, 14.234, 13.773], [0.334, 4.536, 13.584], [10.11, 9.642, 6.26], [14.493, 9.761, 2.648], [3.796, 1.086, 6.363], [6.045, 0.477, 5.931], [2.417, 7.021, 1.623], [9.072, 3.129, 4.89], [13.385, 1.067, 0.883], [9.073, 12.389, 13.32], [2.381, 5.599, 13.018], [8.55, 10.833, 2.646], [1.209, 4.485, 3.8], [13.795, 3.667, 10.069], [5.683, 10.095, 11.122], [0.048, 7.011, 10.636], [3.453, 3.744, 4.04], [2.218, 2.299, 0.726], [3.179, 10.803, 2.245], [6.848, 4.586, 2.216], [2.462, 10.696, 8.035], [5.103, 12.826, 8.491], [10.688, 1.998, 11.977], [0.834, 5.892, 7.342], [1.839, 0.322, 3.556], [7.307, 7.278, 9.162], [11.792, 11.766, 3.725], [3.812, 7.394, 9.199], [7.253, 0.831, 11.68], [13.662, 9.065, 5.627], [5.47, 6.939, 12.621], [0.468, 2.176, 6.7], [10.553, 4.362, 1.308], [12.431, 13.068, 12.859], [8.489, 1.586, 0.495], [9.512, 6.523, 3.847], [12.292, 0.88, 4.34], [9.825, 0.533, 7.101], [10.258, 4.543, 9.16], [2.67, 9.46, 13.204], [5.329, 6.031, 6.006], [14.192, 8.146, 13.876], [2.496, 12.01, 6.053], [12.715, 12.296, 7.199], [11.67, 5.687, 12.584]], "Si": [[14.109, 14.22, 13.827], [12.074, 10.682, 5.715], [9.582, 12.163, 4.15], [4.778, 8.008, 4.977], [3.263, 13.703, 7.385], [3.271, 1.907, 2.693], [12.803, 10.772, 8.866], [5.553, 7.53, 7.71], [12.859, 2.165, 6.131], [9.017, 4.448, 2.984], [10.095, 1.085, 4.89], [1.502, 12.16, 9.557], [11.132, 6.375, 2.254], [8.593, 2.267, 12.847], [0.218, 4.282, 5.857], [2.046, 8.911, 2.832], [5.229, 1.337, 12.618], [5.298, 10.012, 2.124], [13.794, 5.671, 8.972], [13.75, 5.22, 11.754], [13.463, 8.081, 1.448], [10.349, 4.229, 11.438], [0.96, 0.538, 1.464], [5.592, 7.895, 10.535], [4.923, 9.126, 13.043], [1.819, 7.552, 14.085], [6.526, 2.596, 1.113], [2.719, 14.471, 12.046]]}}, "structure_relaxed_by_dft": {"cubic_cell_side_angstrom": 14.528, "positions_angstrom": {"Se": [[8.236, 4.463, 12.41], [6.62, 0.104, 7.965], [2.878, 12.269, 11.338], [11.53, 6.445, 8.659], [5.785, 7.962, 2.819], [12.495, 4.333, 5.613], [5.301, 3.288, 13.874], [11.133, 8.347, 1.192], [2.523, 8.217, 4.921], [8.758, 14.278, 3.748], [0.53, 0.733, 12.093], [14.134, 11.366, 10.515], [10.704, 12.803, 0.071], [11.09, 9.448, 11.676], [5.711, 9.424, 6.422], [6.138, 10.243, 14.479], [5.349, 0.987, 2.445], [1.429, 14.16, 8.591], [13.529, 8.794, 7.966], [13.336, 6.095, 2.63], [3.733, 1.593, 10.866], [1.04, 12.988, 0.418], [10.633, 10.672, 9.673], [8.899, 11.593, 6.235], [9.126, 9.883, 12.815], [11.932, 1.341, 8.087], [6.323, 11.692, 3.192], [4.151, 14.184, 13.759], [0.37, 4.515, 13.525], [10.065, 9.537, 6.128], [14.415, 9.726, 2.633], [3.758, 1.087, 6.302], [6.004, 0.478, 5.756], [2.414, 6.992, 1.585], [9.096, 3.144, 5.048], [13.255, 0.996, 0.927], [8.992, 12.228, 13.16], [2.406, 5.561, 12.936], [8.491, 10.941, 2.508], [1.236, 4.515, 3.804], [13.789, 3.71, 10.018], [5.627, 10.058, 10.984], [0.026, 7.069, 10.62], [3.459, 3.724, 4.029], [2.136, 2.288, 0.774], [3.13, 10.787, 2.187], [6.806, 4.515, 2.341], [2.543, 10.625, 8.027], [5.167, 12.82, 8.441], [10.637, 1.963, 11.978], [0.844, 5.94, 7.304], [1.808, 0.251, 3.569], [7.374, 7.282, 9.086], [11.724, 11.736, 3.646], [3.879, 7.246, 9.11], [7.199, 0.833, 11.683], [13.659, 9.083, 5.577], [5.489, 6.931, 12.557], [0.542, 2.187, 6.689], [10.496, 4.272, 1.391], [12.298, 13.01, 12.793], [8.439, 1.542, 0.559], [9.478, 6.485, 3.899], [12.222, 0.844, 4.427], [9.82, 0.558, 7.292], [10.251, 4.496, 9.151], [2.643, 9.437, 13.102], [5.4, 5.993, 5.893], [14.12, 8.099, 13.817], [2.566, 11.904, 6.028], [12.591, 12.299, 7.116], [11.633, 5.629, 12.601]], "Si": [[13.98, 14.128, 13.776], [12.003, 10.643, 5.645], [9.52, 12.144, 4.121], [4.826, 7.983, 4.889], [3.303, 13.634, 7.331], [3.221, 1.865, 2.715], [12.728, 10.8, 8.802], [5.617, 7.472, 7.623], [12.853, 2.143, 6.191], [8.985, 4.385, 3.09], [10.055, 1.068, 5.068], [1.518, 12.094, 9.508], [11.076, 6.312, 2.282], [8.548, 2.251, 12.861], [0.234, 4.297, 5.863], [2.035, 8.879, 2.791], [5.174, 1.344, 12.617], [5.265, 10.044, 2.059], [13.733, 5.726, 8.935], [13.713, 5.241, 11.723], [13.381, 8.028, 1.447], [10.308, 4.199, 11.428], [0.905, 0.495, 1.485], [5.625, 7.838, 10.449], [4.897, 9.121, 12.931], [1.815, 7.523, 13.994], [6.481, 2.566, 1.17], [2.676, 14.428, 12.012]]}}, "run_times": ["melt and quench on a learned NEP in LAMMPS, and an anneal on PET-MAD-S 1.6, 6 runs (100 atoms): 852 to 1,388 s each on 4 vCPUs (AMD EPYC).", "r²SCAN+rVV10 relaxation in VASP, 6 runs (100 atoms): 338 to 1,317 s each on 16 vCPUs (AMD EPYC, Intel Xeon).", "r²SCAN response to a field in VASP, 4 runs (100 atoms): 1,826 to 3,487 s each on 16 vCPUs (AMD EPYC).", "r²SCAN+rVV10 force constants in VASP, 4 runs (100 atoms): 568 to 678 s each on 16 vCPUs (AMD EPYC).", "r²SCAN+rVV10 elastic constants in VASP, 6 runs (100 atoms): 761 to 1,669 s each on 16 vCPUs (AMD EPYC).", "HSE06 levels in VASP, 4 runs (100 atoms): 177 to 653 s each on 16 vCPUs (AMD EPYC).", "r²SCAN optical spectrum in VASP, 4 runs (100 atoms): 422 to 841 s each on 16 vCPUs (AMD EPYC, Intel Xeon)."]}